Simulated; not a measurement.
{"formula": "KPrGeS4", "space_group": "P2_1", "property": "effective masses", "method": {"name": "r²SCAN+rVV10 without spin–orbit coupling or phonons, as the bare bands' conductivity masses, averaged over each edge's carriers at 300 K", "program": "Our DFT code and BoltzTraP2 26.3.1", "known_error": "We have no test with 4f electrons in the core, and in our tests against HSE06 with spin–orbit coupling, r²SCAN's mean masses were 8% off for the electrons of 12 semiconductors and 13% off for the holes of nine, which were mostly too light."}, "notes": ["A carrier's mass is the harmonic mean over directions.", "The distance to the next band is the least at one k-point, among the states within 0.1 eV of the edge.", "Real 4f levels, which are left out, can lie within the gap, and then take the place of a band edge.", "Coordinates of k are in the reciprocal axes of the conventional cell.", "The remaining notes are on the crystal's structure and ground state.", "Pr is calculated as trivalent, with its 4f electrons held in the core, so their moment and levels are left out. Its PAW file is pslibrary's, regenerated with an added f projector that was set by agreement with VASP.", "The gap in r²SCAN+rVV10 is usually too narrow, but the 4f levels that are left out, above all Pr's and Tb's, can really lie inside a wide gap, and make the real one narrower still."], "values": {"electron_mass_mₑ": 1.2, "electron_masses_by_direction_mₑ": {"along b": 0.61, "at 3° from a": 1.3, "at 3° from the normal to the ab plane": 14}, "electron_density_of_states_mass_mₑ": 2.2, "effective_density_of_conduction_states_at_300_K_per_cm3": 8.4e+19, "conduction_bottom_at": "near k = (0.46, 0, −0.1)", "distance_to_the_next_conduction_band_eV": 0.38, "hole_mass_mₑ": 0.87, "hole_masses_by_direction_mₑ": {"along b": 0.31, "at 5° from a": 4.4, "at 5° from the normal to the ab plane": 21}, "hole_density_of_states_mass_mₑ": 2.2, "effective_density_of_valence_states_at_300_K_per_cm3": 8.3e+19, "valence_top_at": "Γ", "distance_to_the_next_valence_band_eV": 0.14}, "structure": {"cell": {"a": 6.621, "b": 6.707, "c": 8.585, "beta": 107.71}, "sites": [["K", "2a", 0.231, 0, 0.4346], ["Pr", "2a", 0.2703, 0.9874, 0.9466], ["Ge", "2a", 0.2817, 0.5156, 0.1864], ["S", "2a", 0.0861, 0.5624, 0.9284], ["S", "2a", 0.084, 0.5185, 0.3481], ["S", "2a", 0.4778, 0.2562, 0.7672], ["S", "2a", 0.4839, 0.2469, 0.2187]], "relaxed_in": "r²SCAN+rVV10", "starting_structure": "a calculated one from the Open Quantum Materials Database"}, "ground_state": {"method": "r²SCAN+rVV10", "program": "our DFT code", "energy_above_hull_meV_per_atom": 0, "magnetic_order_without_4f_moments": "none"}, "run_times": {"this_property": ["Our DFT code, r²SCAN+rVV10 single point with band energies, 6 runs (14 atoms, 24 k-points): from 9 s (bands at 48 k-points) to 60 s (bands at 320 k-points) on 16 vCPUs (Intel Xeon), summing to 3.2 min.", "Our DFT code, r²SCAN+rVV10 single point with band energies (14 atoms, 24 k-points, bands at 1 k-point): 18 s on 4 vCPUs (Intel Xeon).", "BoltzTraP2, band interpolation and Boltzmann transport (14 atoms, 6 bands, 739 irreducible k-points): 29 s on 4 vCPUs (AMD EPYC).", "Together these used 55 vCPU-minutes."]}}